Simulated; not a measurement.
{"formula": "Nb4AuC2As", "space_group": "P-6m2", "property": "relaxed structure and formation energy", "method": {"name": "r²SCAN", "program": "dft", "known_error": "On alloys and other crystals with few anions or none in our tests, it missed measured formation enthalpies by 0.05 eV per atom and volumes by 1.5% on average. Its competing phases and elements may have used any of our builds. Put on one zero, their energies agreed within 0.13 meV per atom in nine of ten, but about one magnetic run in fifty ended in another state."}, "notes": ["A learned potential took the relaxation's first steps, and DFT finished it. No distortion of lower symmetry was looked for, except any that an order of spins or orbitals brings, so the crystal may be unstable against one.", "The values with spin–orbit coupling rest on a further run, with no atom moved. All the others leave it out.", "The hull is built from a list of measured and predicted phases of these elements, in the same method. Most of those were relaxed by a learned potential and then loosely by DFT, which in a few left the potential's cell as it was.", "In our tests the cohesive energies of 22 transition metals missed by 0.4 eV per atom on average, and a compound carries its elements' errors in proportion.", "The states at the Fermi level are averaged over about 0.1 eV.", "A label such as Nb1 counts that element's sites, in the structure's order.", "Our list of phases has no other structure of this formula, so none was compared."], "structure": {"cell": {"a": 3.276, "c": 12.66}, "sites": [["Nb", "2g", 0, 0, 0.3534], ["Nb", "2h", "1/3", "2/3", 0.1728], ["Au", "1a", 0, 0, 0], ["C", "2i", "2/3", "1/3", 0.259], ["As", "1d", "1/3", "2/3", 0.5]], "relaxed_in": "r²SCAN", "before_relaxation": {"source": "a calculated one from the Open Quantum Materials Database", "space_group": "P-6m2", "cell": {"a": 3.279, "c": 12.832}, "sites": [["Nb", "2g", 0, 0, 0.3534], ["Nb", "2h", "1/3", "2/3", 0.1733], ["Au", "1a", 0, 0, 0], ["C", "2i", "2/3", "1/3", 0.2594], ["As", "1d", "1/3", "2/3", 0.5]]}}, "values": {"formation_energy_eV_per_atom": -0.605, "energy_above_hull_meV_per_atom": 16, "cohesive_energy_eV_per_atom": 6.51, "band_gap_eV": 0.0, "states_at_fermi_level_per_eV_per_atom": 0.32, "unenhanced_sommerfeld_coefficient_mJ_per_K2_per_mol_of_atoms": 0.76, "density_g_per_cm3": 9.42, "volume_Å3_per_atom": 14.71, "magnetic_order": "none", "formation_energy_with_spin_orbit_eV_per_atom": -0.611, "band_gap_with_spin_orbit_eV": 0.0, "states_at_fermi_level_with_spin_orbit_per_eV_per_atom": 0.35, "dimensions_of_bonding": 3, "is_polar": false, "nearest_neighbours_Å": {"Nb–C": 2.18, "Nb–As": 2.65, "Nb–Au": 2.89}, "neighbours": {"Nb1": "3 C at 2.24 Å, 3 As at 2.65 Å and 9 Nb (3 at 2.97 and 6 at 3.28 Å) [NbC₃As₃ octahedron, angles 76 to 94°]", "Nb2": "3 C at 2.18 Å, 3 Au at 2.89 Å and 9 Nb (3 at 2.97 and 6 at 3.28 Å)", "Au": "6 Nb at 2.89 Å and 6 Au at 3.28 Å [anticuboctahedron]", "C": "6 Nb (3 at 2.18 and 3 at 2.24 Å)", "As": "6 Nb at 2.65 Å"}, "lowest_mixture_of_other_formulas": [{"formula": "Nb3CAs2", "space_group": "P6_3/mmc", "share_of_atoms": 0.375, "formation_energy_eV_per_atom": -0.782, "structure_is_from": "our own calculations"}, {"formula": "Nb2AuC", "space_group": "P6_3/mmc", "share_of_atoms": 0.333, "formation_energy_eV_per_atom": -0.472, "structure_is_from": "our own calculations"}, {"formula": "Nb6C5", "space_group": "C2/m", "share_of_atoms": 0.229, "formation_energy_eV_per_atom": -0.699, "structure_is_from": "the Materials Project"}, {"formula": "NbAu2", "space_group": "P6/mmm", "share_of_atoms": 0.062, "formation_energy_eV_per_atom": -0.168, "structure_is_from": "the Materials Project"}], "energy_above_that_mixture_meV_per_atom": 16}, "notes_on_the_results": {"notes": ["Through its 3 C and 3 As, Nb1 shares a face with 1 Nb, edges with 9 Nb, and corners with 9 Nb (Nb–C/As–Nb 138 to 178°). Through its 3 C, Nb2 shares edges with 3 Nb, and corners with 9 Nb (Nb–C–Nb 97 to 178°). That count leaves out Au.", "The formation energy is relative to bcc Nb, fcc Au, graphite and black As (not its usual form).", "No lower state came from starting with parallel or opposed spins."]}, "run_times": {"relaxation_and_ground_state": ["The learned potential PET-MAD, first guess at the structure, which DFT may not use (8 atoms): 16 s on 4 vCPUs (AMD EPYC).", "r²SCAN single point, 10 runs: from 10 s (8 atoms, 363 k-points, light settings) to 31 s (16 atoms, 242 k-points, spin-polarised, light settings) on 4 vCPUs (AMD EPYC), summing to 2.5 min.", "r²SCAN single point, 2 runs (16 atoms, 288 k-points, spin-polarised, light settings): 20 to 24 s each on 16 vCPUs (AMD EPYC).", "r²SCAN relaxation (8 atoms, 432 k-points, 5 steps): 22 s on 4 vCPUs (AMD EPYC).", "r²SCAN single point with band energies (8 atoms, 576 k-points, bands at 184 k-points): 34 s on 4 vCPUs (AMD EPYC).", "r²SCAN single point with density of states (8 atoms, 243 k-points, 1,944-point k-mesh for the density of states): 21 s on 4 vCPUs (AMD EPYC).", "r²SCAN+SOC single point with density of states (8 atoms, 243 k-points, 1,944-point k-mesh for the density of states): 17 s on 16 vCPUs (AMD EPYC).", "Together these used 33 vCPU-minutes."]}}